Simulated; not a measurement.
{"formula": "Li8TaNb7O24", "space_group": "R3", "property": "point defect", "of": {"defect": "Mn on Li's site", "site": ["Li", "3a", 0, 0, 0.4978]}, "method": {"name": "HSE06 supercell at one k-point, with the atoms relaxed from where r²SCAN left them after a search in PBEsol, and corrected for its size, with r²SCAN's changes of energy in a larger supercell of 160 atoms", "program": "VASP 6.6.1, with our DFT code for the band gap and the permittivities, and pydefect 0.10.1 for the correction", "known_error": "Twelve levels of V to Ni in five semiconductors, none an oxide or halide, lay 0.2 eV too near the valence band on average and up to 0.75; those tests had no larger supercell and no relaxation in the hybrid."}, "notes": ["But for a few atoms, the crystal's cell is nearly 4 copies of a smaller one. The smaller cell's bands and phonon branches are folded into this one's zone, so a gap may be direct, or a state or mode lie at Γ, only by that folding.", "Only the nearest neighbours are listed, so longer bonds may be left out. An element's sites are numbered in the order in which the structure lists them.", "In such a compound of Nb and Ta, HSE06's gap may be too wide as well as too narrow, and the levels' depths err with it.", "The remaining notes are on the crystal's structure and ground state.", "In a wide-gap oxide of Ti, V, Nb, Ta, Mo or W, the gap in r²SCAN is typically 0 to 15% below the measured edge of absorption, by our tests."], "caution": "Some of these results are doubtful; see the notes after them.", "structure": {"cell": {"a": 10.274, "c": 13.874}, "sites": [["Li", "3a", 0, 0, 0], ["Li", "3a", 0, 0, 0.4978], ["Li", "9b", 0.0001, 0.4999, 0.4984], ["Li", "9b", 0.1666, 0.8326, 0.3323], ["Ta", "3a", 0, 0, 0.7836], ["Nb", "3a", 0, 0, 0.2802], ["Nb", "9b", 0.0021, 0.5017, 0.281], ["Nb", "9b", 0.1666, 0.8334, 0.1135], ["O", "9b", 0.0222, 0.1717, 0.2171], ["O", "9b", 0.022, 0.3508, 0.7168], ["O", "9b", 0.0225, 0.6721, 0.2174], ["O", "9b", 0.0237, 0.8515, 0.7173], ["O", "9b", 0.1494, 0.4777, 0.217], ["O", "9b", 0.1497, 0.6719, 0.7173], ["O", "9b", 0.1616, 0.0185, 0.8834], ["O", "9b", 0.1615, 0.1445, 0.3839]], "relaxed_in": "r²SCAN", "starting_structure": "an ordered model of a disordered alloy, made by putting other elements into a structure from the Materials Project or the Crystallography Open Database and relaxing it with the learned potential PET-OMat"}, "values": {"host_band_gap_eV": 5.13, "stable_charges": null, "transition_levels": [{"charges": "+5/+3", "above_valence_band_eV": null, "below_conduction_band_eV": null}, {"charges": "+3/+2", "above_valence_band_eV": null, "below_conduction_band_eV": null}, {"charges": "+2/+1", "above_valence_band_eV": null, "below_conduction_band_eV": null}, {"charges": "+1/0", "above_valence_band_eV": null, "below_conduction_band_eV": null}]}, "ground_state": {"method": "r²SCAN", "program": "our DFT code", "energy_above_hull_meV_per_atom": 0, "magnetic_order": "none"}, "notes_on_the_results": {"notes": ["Charges from +6 to 0 were calculated, in a supercell of 80 atoms whose images lie 10.3 Å apart. There, at one mean-value k-point, away from Γ, VASP relaxed 187 defect structures with PBEsol, and then, with r²SCAN, the best at each charge that the defect held. A relaxation stops, often at its first step in the second functional, once it is predicted to gain under 4 meV more in the first or 8 meV in the second, and that gain is counted. One that runs out of steps may have up to 50 meV left. The size correction (after Kumagai and Oba) uses a static permittivity of 25 to 40 by axis. Each of three sites of Li had its own search through the charges. The numbers here are for the site Li2, on which the defect costs least in r²SCAN, to within 0.05 eV, at a charge of 0. Of the four sites that Li has, only three were calculated.", "VASP then relaxed the perfect cell and seven of the defect's structures in HSE06, on the same lattice. The perfect cell's atoms moved by up to 0.03 Å, which gained 0.15 eV, and the defect's structures were given the same moves beforehand. The valence-band top is the perfect cell's highest level, moved by r²SCAN's step from its k-point to the true top. The gap of 5.13 eV is HSE06's by our DFT code on r²SCAN's structure, plus the 0.09 eV by which relaxing widened it at the cell's k-point. These values leave out spin–orbit coupling, which narrows the ground state's gap by 0.05 eV.", "With r²SCAN, VASP also relaxed the states that are stable or nearly so in a larger supercell, of 160 atoms whose images lie 12.7 Å apart, and corrected them likewise. That changed their energies by +0.53 eV at +6, +0.07 eV at +5, +0.03 eV at +4, −0.06 eV at +3, +0.01 eV at +2, +0.01 eV at +1 and +0.10 eV at 0. HSE06 wasn't run in that cell, and its energies at those charges are given the same changes. A still larger cell might move a level by up to as much again, either way.", "As the Fermi level rises through the gap, the defect's charge seems to go from +5 to +3, then +2, then +1, then 0. (+5/+3) isn't settled, and came out 0.37 eV above the valence-band top and 4.76 eV below the conduction-band bottom. It takes more than one electron at once, but there the charge +4 lies 0.04 eV higher, so near that a negative U isn't shown. (+3/+2) isn't settled, and came out 2.24 eV above the valence-band top and 2.89 eV below the conduction-band bottom. (+2/+1) isn't settled, and came out 2.63 eV above the valence-band top and 2.50 eV below the conduction-band bottom. (+1/0) isn't settled, and came out 4.51 eV above the valence-band top and 0.61 eV below the conduction-band bottom. No negative state was found to be stable in the gap.", "Counting from the valence-band top, the study from r²SCAN's energies, in HSE06's gap of 5.04 eV on r²SCAN's structure, has (+6/+5) at 0.05 eV; (+5/+3) at 0.56 eV; (+3/+2) at 2.80 eV; (+2/+1) at 2.97 eV; (+1/0) at 4.77 eV.", "At a charge of +3, with three unpaired electrons and 95% of the atoms' spin on one Mn, it has 6 O at 1.91 Å, where Li had 6 O at 2.06 to 2.25 Å. At a charge of +5, with one unpaired electron and 60% of the atoms' spin on one Mn, it has 6 O at 1.86 to 1.93 Å, where Li had 6 O at 2.06 to 2.25 Å, and lies 0.3 Å off the site. At a charge of +2, with four unpaired electrons and 95% of the atoms' spin on one Mn, it has 6 O at 1.93 to 2.20 Å, where Li had 6 O at 2.06 to 2.25 Å. At a charge of +1, with five unpaired electrons and 95% of the atoms' spin on one Mn, it has 6 O at 2.07 to 2.25 Å, where Li had 6 O at 2.06 to 2.25 Å. At a charge of 0, with four unpaired electrons and 76% of the atoms' spin on one Mn, it has 6 O at 2.06 to 2.26 Å, where Li had 6 O at 2.06 to 2.25 Å.", "The defect's own relaxation in HSE06 gained 0.24 eV at +6, 0.61 eV at +5, 0.43 eV at +4, 0.04 eV at +3, 0.02 eV at +2, 0.02 eV at +1 and 0.02 eV at 0.", "The following capture's numbers are only for information, and aren't settled, since its level isn't. At a charge of +1 the defect can capture a hole from the valence-band top, which frees 2.63 eV. The atoms then move, by 2.6 amu^½ Å in mass-weighted distance, and give 1.56 eV to phonons, so the emission peaks at 1.07 eV. Of that relaxation, 0.40 eV is the correction for the cell's size, mostly for the ions' polarisation beyond it. The motion and its forces are only those within the cell. By the forces that set off that motion, the phonons' mean energy is 58 meV, and so the Huang–Rhys factor is 27. That makes the band 0.71 eV wide at half its height in the cold, and 0.79 eV at 300 K. The two states' parabolas cross 0.18 eV up, which is the classical barrier to capture without light. Any error in HSE06's gap passes into these energies.", "Where Mn has a partly filled d or f shell, its levels are less sure, since its starting structures and spins are r²SCAN's, and a hybrid too can misplace such a shell. At a charge of +5 the host's own atoms have taken moments in the hybrid, which the runs without spin lack. That can make it far too stable, so these levels and energies can't be trusted. No run was made at a negative charge, since the search stops where PBEsol shows no level of the defect's own for more electrons, so such a state isn't ruled out. At a charge of +5 the correction for the cell's size is 1.6 eV. It takes the charge as a point, and hasn't been tested here at so high a charge, so what rests on that state is less sure than usual.", "The levels on the other sites are only for information, and are from r²SCAN's energies in the first supercell, counted from HSE06's valence-band top. On Li4 it costs as much in mid-gap, and has (+6/+5) at 0.47 eV; (+5/+4) at 0.56 eV; (+4/+3) at 0.63 eV; (+3/+2) at 2.73 eV; (+2/+1) at 2.96 eV; (+1/0) at 4.76 eV. On Li1 it costs 0.05 eV more in mid-gap, and has (+6/+5) at 0.53 eV; (+5/+4) at 0.57 eV; (+4/+3) at 0.62 eV; (+3/+2) at 2.72 eV; (+2/+1) at 2.93 eV; (+1/−1) unsettled at 4.76 eV. So a lower state on another site may have been missed."]}, "run_times": {"this_property": ["Our DFT code, HSE06 single point with band energies (40 atoms, 3×3×3 k-mesh, bands at 6 k-points): 4.4 min on 16 vCPUs (AMD EPYC).", "Our DFT code, r²SCAN single point with band energies (40 atoms, 54 k-points, bands at 4 k-points): 17 s on 16 vCPUs (AMD EPYC).", "Our DFT code, r²SCAN DFPT Γ-point phonons, permittivity and Born charges with their ground state (40 atoms, 3×3×3 k-mesh, further k-points of its own for the field's response): 2.0 min on 16 vCPUs (AMD EPYC).", "pydefect, finite-size charge corrections, 187 runs: 1 to 4 s each on 4 vCPUs, summing to 7.3 min.", "Its runs, timed or not, include those on the perfect crystal, and the semilocal search for the defect's structures."]}}